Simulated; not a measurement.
{"series": "In on the P site of InP in a stack of In₀.₅Ga₀.₅As on InP(001), by its depth at interface 1, the (001) interface of In₀.₅Ga₀.₅As under InP", "what_changes": "its depth, and with it the local bonds and strain, and the potential of any built-in field, which in a glass is an accident of this small cell", "about": "These values are gathered from the members' own records, and the series may have further members that aren't given here. A pair of members is compared in the methods that have both. The methods disagree on it if two put it in opposite orders, each by more than any stated margin, and it's otherwise too close to tell if one is within that margin. Signs are counted likewise. A percentage is null where the mean size is within the margin. Agreement between methods doesn't show that they're right.", "quantities": [{"quantity": "the level +2/+1, in eV over the valence edge of In₀.₅Ga₀.₅As", "methods_and_checks": ["Plane-wave PAW DFT, with waves that fade out about a cutoff of 510 eV and end at 561, the one k-point (¼, ¼, ¼) and 0.01 eV of Gaussian smearing. The meta-GGA r²SCAN and the screened hybrid HSE06 each relaxed all the atoms, at a fixed lattice. Each cell is a periodic stack of 200 to 350 atoms or so, and a charge's images are corrected for in a model of layered dielectrics. Each charge has the lowest form that a search found near that site with the charge kept at the defect. Where a level lies outside the stack's gap, one of its charges is only metastable, and may lie several eV over a form that gives its carrier to the bands. A layer's band edges are calculated apart, in the same functional on a k-mesh, and lined up by the potential at its inner atoms. They are the bulk material's, and lack a thin layer's confinement, though a monolayer's are those of the lone sheet. A crystal's have r²SCAN's shift from spin–orbit coupling, which nothing else has, and a glass's lie in the tails of its bands. Against 10 measured levels of dangling bonds at Si and SiC under SiO₂, HSE06 was 0.58 eV off on average (28% of the gap). That failed our check, as it did no better between like cases than predicting no change. On Si its +1/0 levels were on average 0.31 eV too low (28%), and its 0/−1 levels 0.13 eV too high (12%). On SiC those of a C adatom over a second-layer C, which may not be the measured centre, were 2.01 eV too high (62%). Against 46 measured levels of main-group defects in bulk crystals, placed in the middle of such stacks' channels, HSE06 gave a value for 43, and was 0.13 eV off on average (7% of the gap). That missed our marks, but beat predicting no change between like cases. Against 24 measured levels of transition metals placed likewise, HSE06 was 0.18 eV off on average (13% of the gap). That passed our check. Against 7 measured valence offsets of heterojunctions, HSE06 was 0.12 eV off on average (23% of their size). That missed our marks, but beat predicting no change between like cases. HSE06's isotropic hyperfine couplings were a median of 22% from 9 measured ones. That missed our marks, but beat predicting no change between like cases."], "members": [{"member": "2.1 Å into the InP from interface 1, the (001) interface of In₀.₅Ga₀.₅As under InP (at P114, which was bonded to four In)", "HSE06": -0.15, "HISS": -0.08, "TASK": -0.26, "r²SCAN": -0.27}, {"member": "5.2 Å into the InP from interface 1, the (001) interface of In₀.₅Ga₀.₅As under InP (at P130, which was bonded to four In)", "note": "A cell of twice the area moves HSE06's energy of charge +2 by +0.20 eV, so the values aren't converged to better than that.", "HSE06": -0.21, "HISS": -0.23, "TASK": -0.44, "r²SCAN": -0.31}, {"member": "8.1 Å into the InP from interface 1, the (001) interface of In₀.₅Ga₀.₅As under InP (at P146, which was bonded to four In)", "note": "A cell of twice the area moves HSE06's energy of charge +2 by +0.19 eV, so the values aren't converged to better than that.", "HSE06": -0.22, "HISS": -0.23, "TASK": -0.45, "r²SCAN": -0.3}], "agreement": {"margin": 0.05, "HISS against HSE06": {"on_each_member's_sign": {"agree": 3, "disagree": 0}, "on_each_pair's_order": {"agree": 2, "disagree": 0, "too_close_to_tell": 1}, "mean_difference": 0.0133, "mean_absolute_difference_as_percent_of_the_mean_size": 17.2, "mean_absolute_difference_in_changes_between_members_as_percent_of_their_mean_size": null}, "TASK against HSE06": {"on_each_member's_sign": {"agree": 3, "disagree": 0}, "on_each_pair's_order": {"agree": 2, "disagree": 0, "too_close_to_tell": 1}, "mean_difference": -0.19, "mean_absolute_difference_as_percent_of_the_mean_size": 98.3, "mean_absolute_difference_in_changes_between_members_as_percent_of_their_mean_size": null}, "r²SCAN against HSE06": {"on_each_member's_sign": {"agree": 3, "disagree": 0}, "on_each_pair's_order": {"agree": 0, "disagree": 0, "too_close_to_tell": 3}, "mean_difference": -0.1, "mean_absolute_difference_as_percent_of_the_mean_size": 51.7, "mean_absolute_difference_in_changes_between_members_as_percent_of_their_mean_size": null}}}, {"quantity": "the level +1/0, in eV over the valence edge of In₀.₅Ga₀.₅As", "methods_and_checks": ["Plane-wave PAW DFT, with waves that fade out about a cutoff of 510 eV and end at 561, the one k-point (¼, ¼, ¼) and 0.01 eV of Gaussian smearing. The meta-GGA r²SCAN and the screened hybrid HSE06 each relaxed all the atoms, at a fixed lattice. Each cell is a periodic stack of 200 to 350 atoms or so, and a charge's images are corrected for in a model of layered dielectrics. Each charge has the lowest form that a search found near that site with the charge kept at the defect. Where a level lies outside the stack's gap, one of its charges is only metastable, and may lie several eV over a form that gives its carrier to the bands. A layer's band edges are calculated apart, in the same functional on a k-mesh, and lined up by the potential at its inner atoms. They are the bulk material's, and lack a thin layer's confinement, though a monolayer's are those of the lone sheet. A crystal's have r²SCAN's shift from spin–orbit coupling, which nothing else has, and a glass's lie in the tails of its bands. Against 10 measured levels of dangling bonds at Si and SiC under SiO₂, HSE06 was 0.58 eV off on average (28% of the gap). That failed our check, as it did no better between like cases than predicting no change. On Si its +1/0 levels were on average 0.31 eV too low (28%), and its 0/−1 levels 0.13 eV too high (12%). On SiC those of a C adatom over a second-layer C, which may not be the measured centre, were 2.01 eV too high (62%). Against 46 measured levels of main-group defects in bulk crystals, placed in the middle of such stacks' channels, HSE06 gave a value for 43, and was 0.13 eV off on average (7% of the gap). That missed our marks, but beat predicting no change between like cases. Against 24 measured levels of transition metals placed likewise, HSE06 was 0.18 eV off on average (13% of the gap). That passed our check. Against 7 measured valence offsets of heterojunctions, HSE06 was 0.12 eV off on average (23% of their size). That missed our marks, but beat predicting no change between like cases. HSE06's isotropic hyperfine couplings were a median of 22% from 9 measured ones. That missed our marks, but beat predicting no change between like cases."], "members": [{"member": "2.1 Å into the InP from interface 1, the (001) interface of In₀.₅Ga₀.₅As under InP (at P114, which was bonded to four In)", "HSE06": 0.15, "HISS": 0.24, "TASK": 0.05, "r²SCAN": -0.01}, {"member": "5.2 Å into the InP from interface 1, the (001) interface of In₀.₅Ga₀.₅As under InP (at P130, which was bonded to four In)", "note": "A cell of twice the area moves HSE06's energy of charge +2 by +0.20 eV, so the values aren't converged to better than that.", "HSE06": 0.14, "HISS": 0.25, "TASK": 0.08, "r²SCAN": -0.04}, {"member": "8.1 Å into the InP from interface 1, the (001) interface of In₀.₅Ga₀.₅As under InP (at P146, which was bonded to four In)", "note": "A cell of twice the area moves HSE06's energy of charge +2 by +0.19 eV, so the values aren't converged to better than that.", "HSE06": 0.14, "HISS": 0.25, "TASK": 0.08, "r²SCAN": -0.04}], "agreement": {"margin": 0.05, "HISS against HSE06": {"on_each_member's_sign": {"agree": 3, "disagree": 0}, "on_each_pair's_order": {"agree": 0, "disagree": 0, "too_close_to_tell": 3}, "mean_difference": 0.103, "mean_absolute_difference_as_percent_of_the_mean_size": 72.1, "mean_absolute_difference_in_changes_between_members_as_percent_of_their_mean_size": null}, "TASK against HSE06": {"on_each_member's_sign": {"agree": 2, "disagree": 0, "too_close_to_tell": 1}, "on_each_pair's_order": {"agree": 0, "disagree": 0, "too_close_to_tell": 3}, "mean_difference": -0.0733, "mean_absolute_difference_as_percent_of_the_mean_size": 51.2, "mean_absolute_difference_in_changes_between_members_as_percent_of_their_mean_size": null}, "r²SCAN against HSE06": {"on_each_member's_sign": {"agree": 0, "disagree": 0, "too_close_to_tell": 3}, "on_each_pair's_order": {"agree": 0, "disagree": 0, "too_close_to_tell": 3}, "mean_difference": -0.173, "mean_absolute_difference_as_percent_of_the_mean_size": 120.9, "mean_absolute_difference_in_changes_between_members_as_percent_of_their_mean_size": null}}}, {"quantity": "the level 0/−1, in eV over the valence edge of In₀.₅Ga₀.₅As", "methods_and_checks": ["Plane-wave PAW DFT, with waves that fade out about a cutoff of 510 eV and end at 561, the one k-point (¼, ¼, ¼) and 0.01 eV of Gaussian smearing. The meta-GGA r²SCAN and the screened hybrid HSE06 each relaxed all the atoms, at a fixed lattice. Each cell is a periodic stack of 200 to 350 atoms or so, and a charge's images are corrected for in a model of layered dielectrics. Each charge has the lowest form that a search found near that site with the charge kept at the defect. Where a level lies outside the stack's gap, one of its charges is only metastable, and may lie several eV over a form that gives its carrier to the bands. A layer's band edges are calculated apart, in the same functional on a k-mesh, and lined up by the potential at its inner atoms. They are the bulk material's, and lack a thin layer's confinement, though a monolayer's are those of the lone sheet. A crystal's have r²SCAN's shift from spin–orbit coupling, which nothing else has, and a glass's lie in the tails of its bands. Against 10 measured levels of dangling bonds at Si and SiC under SiO₂, HSE06 was 0.58 eV off on average (28% of the gap). That failed our check, as it did no better between like cases than predicting no change. On Si its +1/0 levels were on average 0.31 eV too low (28%), and its 0/−1 levels 0.13 eV too high (12%). On SiC those of a C adatom over a second-layer C, which may not be the measured centre, were 2.01 eV too high (62%). Against 46 measured levels of main-group defects in bulk crystals, placed in the middle of such stacks' channels, HSE06 gave a value for 43, and was 0.13 eV off on average (7% of the gap). That missed our marks, but beat predicting no change between like cases. Against 24 measured levels of transition metals placed likewise, HSE06 was 0.18 eV off on average (13% of the gap). That passed our check. Against 7 measured valence offsets of heterojunctions, HSE06 was 0.12 eV off on average (23% of their size). That missed our marks, but beat predicting no change between like cases. HSE06's isotropic hyperfine couplings were a median of 22% from 9 measured ones. That missed our marks, but beat predicting no change between like cases."], "members": [{"member": "2.1 Å into the InP from interface 1, the (001) interface of In₀.₅Ga₀.₅As under InP (at P114, which was bonded to four In)", "HSE06": 0.49, "HISS": 0.59, "TASK": 0.4, "r²SCAN": 0.28}, {"member": "5.2 Å into the InP from interface 1, the (001) interface of In₀.₅Ga₀.₅As under InP (at P130, which was bonded to four In)", "note": "A cell of twice the area moves HSE06's energy of charge +2 by +0.20 eV, so the values aren't converged to better than that.", "HSE06": 0.47, "HISS": 0.6, "TASK": 0.43, "r²SCAN": 0.27}, {"member": "8.1 Å into the InP from interface 1, the (001) interface of In₀.₅Ga₀.₅As under InP (at P146, which was bonded to four In)", "note": "A cell of twice the area moves HSE06's energy of charge +2 by +0.19 eV, so the values aren't converged to better than that.", "HSE06": 0.47, "HISS": 0.6, "TASK": 0.43, "r²SCAN": 0.27}], "agreement": {"margin": 0.05, "HISS against HSE06": {"on_each_member's_sign": {"agree": 3, "disagree": 0}, "on_each_pair's_order": {"agree": 0, "disagree": 0, "too_close_to_tell": 3}, "mean_difference": 0.12, "mean_absolute_difference_as_percent_of_the_mean_size": 25.2, "mean_absolute_difference_in_changes_between_members_as_percent_of_their_mean_size": null}, "TASK against HSE06": {"on_each_member's_sign": {"agree": 3, "disagree": 0}, "on_each_pair's_order": {"agree": 0, "disagree": 0, "too_close_to_tell": 3}, "mean_difference": -0.0567, "mean_absolute_difference_as_percent_of_the_mean_size": 11.9, "mean_absolute_difference_in_changes_between_members_as_percent_of_their_mean_size": null}, "r²SCAN against HSE06": {"on_each_member's_sign": {"agree": 3, "disagree": 0}, "on_each_pair's_order": {"agree": 0, "disagree": 0, "too_close_to_tell": 3}, "mean_difference": -0.203, "mean_absolute_difference_as_percent_of_the_mean_size": 42.7, "mean_absolute_difference_in_changes_between_members_as_percent_of_their_mean_size": null}}}, {"quantity": "the level −1/−2, in eV over the valence edge of In₀.₅Ga₀.₅As", "methods_and_checks": ["Plane-wave PAW DFT, with waves that fade out about a cutoff of 510 eV and end at 561, the one k-point (¼, ¼, ¼) and 0.01 eV of Gaussian smearing. The meta-GGA r²SCAN and the screened hybrid HSE06 each relaxed all the atoms, at a fixed lattice. Each cell is a periodic stack of 200 to 350 atoms or so, and a charge's images are corrected for in a model of layered dielectrics. Each charge has the lowest form that a search found near that site with the charge kept at the defect. Where a level lies outside the stack's gap, one of its charges is only metastable, and may lie several eV over a form that gives its carrier to the bands. A layer's band edges are calculated apart, in the same functional on a k-mesh, and lined up by the potential at its inner atoms. They are the bulk material's, and lack a thin layer's confinement, though a monolayer's are those of the lone sheet. A crystal's have r²SCAN's shift from spin–orbit coupling, which nothing else has, and a glass's lie in the tails of its bands. Against 10 measured levels of dangling bonds at Si and SiC under SiO₂, HSE06 was 0.58 eV off on average (28% of the gap). That failed our check, as it did no better between like cases than predicting no change. On Si its +1/0 levels were on average 0.31 eV too low (28%), and its 0/−1 levels 0.13 eV too high (12%). On SiC those of a C adatom over a second-layer C, which may not be the measured centre, were 2.01 eV too high (62%). Against 46 measured levels of main-group defects in bulk crystals, placed in the middle of such stacks' channels, HSE06 gave a value for 43, and was 0.13 eV off on average (7% of the gap). That missed our marks, but beat predicting no change between like cases. Against 24 measured levels of transition metals placed likewise, HSE06 was 0.18 eV off on average (13% of the gap). That passed our check. Against 7 measured valence offsets of heterojunctions, HSE06 was 0.12 eV off on average (23% of their size). That missed our marks, but beat predicting no change between like cases. HSE06's isotropic hyperfine couplings were a median of 22% from 9 measured ones. That missed our marks, but beat predicting no change between like cases."], "members": [{"member": "2.1 Å into the InP from interface 1, the (001) interface of In₀.₅Ga₀.₅As under InP (at P114, which was bonded to four In)", "HSE06": 0.89, "HISS": 1.04, "TASK": 0.89, "r²SCAN": 0.7}, {"member": "5.2 Å into the InP from interface 1, the (001) interface of In₀.₅Ga₀.₅As under InP (at P130, which was bonded to four In)", "note": "A cell of twice the area moves HSE06's energy of charge +2 by +0.20 eV, so the values aren't converged to better than that.", "HSE06": 0.88, "HISS": 1.02, "TASK": 0.86, "r²SCAN": 0.69}, {"member": "8.1 Å into the InP from interface 1, the (001) interface of In₀.₅Ga₀.₅As under InP (at P146, which was bonded to four In)", "note": "A cell of twice the area moves HSE06's energy of charge +2 by +0.19 eV, so the values aren't converged to better than that.", "HSE06": 0.88, "HISS": 1.03, "TASK": 0.87, "r²SCAN": 0.69}], "agreement": {"margin": 0.05, "HISS against HSE06": {"on_each_member's_sign": {"agree": 3, "disagree": 0}, "on_each_pair's_order": {"agree": 0, "disagree": 0, "too_close_to_tell": 3}, "mean_difference": 0.147, "mean_absolute_difference_as_percent_of_the_mean_size": 16.6, "mean_absolute_difference_in_changes_between_members_as_percent_of_their_mean_size": null}, "TASK against HSE06": {"on_each_member's_sign": {"agree": 3, "disagree": 0}, "on_each_pair's_order": {"agree": 0, "disagree": 0, "too_close_to_tell": 3}, "mean_difference": -0.01, "mean_absolute_difference_as_percent_of_the_mean_size": 1.1, "mean_absolute_difference_in_changes_between_members_as_percent_of_their_mean_size": null}, "r²SCAN against HSE06": {"on_each_member's_sign": {"agree": 3, "disagree": 0}, "on_each_pair's_order": {"agree": 0, "disagree": 0, "too_close_to_tell": 3}, "mean_difference": -0.19, "mean_absolute_difference_as_percent_of_the_mean_size": 21.5, "mean_absolute_difference_in_changes_between_members_as_percent_of_their_mean_size": null}}}, {"quantity": "the formation energy of charge +2, in eV, with atoms exchanged with their elements and the Fermi level at the valence edge of In₀.₅Ga₀.₅As", "methods_and_checks": ["Plane-wave PAW DFT, with waves that fade out about a cutoff of 510 eV and end at 561, the one k-point (¼, ¼, ¼) and 0.01 eV of Gaussian smearing. The meta-GGA r²SCAN and the screened hybrid HSE06 each relaxed all the atoms, at a fixed lattice. Each cell is a periodic stack of 200 to 350 atoms or so, and a charge's images are corrected for in a model of layered dielectrics. Each charge has the lowest form that a search found near that site with the charge kept at the defect. Where a level lies outside the stack's gap, one of its charges is only metastable, and may lie several eV over a form that gives its carrier to the bands. A layer's band edges are calculated apart, in the same functional on a k-mesh, and lined up by the potential at its inner atoms. They are the bulk material's, and lack a thin layer's confinement, though a monolayer's are those of the lone sheet. A crystal's have r²SCAN's shift from spin–orbit coupling, which nothing else has, and a glass's lie in the tails of its bands. Against 10 measured levels of dangling bonds at Si and SiC under SiO₂, HSE06 was 0.58 eV off on average (28% of the gap). That failed our check, as it did no better between like cases than predicting no change. On Si its +1/0 levels were on average 0.31 eV too low (28%), and its 0/−1 levels 0.13 eV too high (12%). On SiC those of a C adatom over a second-layer C, which may not be the measured centre, were 2.01 eV too high (62%). Against 46 measured levels of main-group defects in bulk crystals, placed in the middle of such stacks' channels, HSE06 gave a value for 43, and was 0.13 eV off on average (7% of the gap). That missed our marks, but beat predicting no change between like cases. Against 24 measured levels of transition metals placed likewise, HSE06 was 0.18 eV off on average (13% of the gap). That passed our check. Against 7 measured valence offsets of heterojunctions, HSE06 was 0.12 eV off on average (23% of their size). That missed our marks, but beat predicting no change between like cases. HSE06's isotropic hyperfine couplings were a median of 22% from 9 measured ones. That missed our marks, but beat predicting no change between like cases."], "members": [{"member": "2.1 Å into the InP from interface 1, the (001) interface of In₀.₅Ga₀.₅As under InP (at P114, which was bonded to four In)", "HSE06": 2.91, "HISS": 2.81, "r²SCAN": 3.0}, {"member": "5.2 Å into the InP from interface 1, the (001) interface of In₀.₅Ga₀.₅As under InP (at P130, which was bonded to four In)", "note": "A cell of twice the area moves HSE06's energy of charge +2 by +0.20 eV, so the values aren't converged to better than that.", "HSE06": 3.08, "HISS": 3.03, "r²SCAN": 3.16}, {"member": "8.1 Å into the InP from interface 1, the (001) interface of In₀.₅Ga₀.₅As under InP (at P146, which was bonded to four In)", "note": "A cell of twice the area moves HSE06's energy of charge +2 by +0.19 eV, so the values aren't converged to better than that.", "HSE06": 3.1, "HISS": 3.04, "r²SCAN": 3.15}], "agreement": {"margin": 0.05, "all methods": {"on_each_member's_sign": {"agree": 3, "disagree": 0}, "on_each_pair's_order": {"agree": 2, "disagree": 0, "too_close_to_tell": 1}}, "HISS against HSE06": {"on_each_member's_sign": {"agree": 3, "disagree": 0}, "on_each_pair's_order": {"agree": 2, "disagree": 0, "too_close_to_tell": 1}, "mean_difference": -0.07, "mean_absolute_difference_as_percent_of_the_mean_size": 2.3, "mean_absolute_difference_in_changes_between_members_as_percent_of_their_mean_size": 26.3}, "r²SCAN against HSE06": {"on_each_member's_sign": {"agree": 3, "disagree": 0}, "on_each_pair's_order": {"agree": 2, "disagree": 0, "too_close_to_tell": 1}, "mean_difference": 0.0733, "mean_absolute_difference_as_percent_of_the_mean_size": 2.4, "mean_absolute_difference_in_changes_between_members_as_percent_of_their_mean_size": 21.1}}}, {"quantity": "the formation energy of charge +1, in eV, with atoms exchanged with their elements and the Fermi level at the valence edge of In₀.₅Ga₀.₅As", "methods_and_checks": ["Plane-wave PAW DFT, with waves that fade out about a cutoff of 510 eV and end at 561, the one k-point (¼, ¼, ¼) and 0.01 eV of Gaussian smearing. The meta-GGA r²SCAN and the screened hybrid HSE06 each relaxed all the atoms, at a fixed lattice. Each cell is a periodic stack of 200 to 350 atoms or so, and a charge's images are corrected for in a model of layered dielectrics. Each charge has the lowest form that a search found near that site with the charge kept at the defect. Where a level lies outside the stack's gap, one of its charges is only metastable, and may lie several eV over a form that gives its carrier to the bands. A layer's band edges are calculated apart, in the same functional on a k-mesh, and lined up by the potential at its inner atoms. They are the bulk material's, and lack a thin layer's confinement, though a monolayer's are those of the lone sheet. A crystal's have r²SCAN's shift from spin–orbit coupling, which nothing else has, and a glass's lie in the tails of its bands. Against 10 measured levels of dangling bonds at Si and SiC under SiO₂, HSE06 was 0.58 eV off on average (28% of the gap). That failed our check, as it did no better between like cases than predicting no change. On Si its +1/0 levels were on average 0.31 eV too low (28%), and its 0/−1 levels 0.13 eV too high (12%). On SiC those of a C adatom over a second-layer C, which may not be the measured centre, were 2.01 eV too high (62%). Against 46 measured levels of main-group defects in bulk crystals, placed in the middle of such stacks' channels, HSE06 gave a value for 43, and was 0.13 eV off on average (7% of the gap). That missed our marks, but beat predicting no change between like cases. Against 24 measured levels of transition metals placed likewise, HSE06 was 0.18 eV off on average (13% of the gap). That passed our check. Against 7 measured valence offsets of heterojunctions, HSE06 was 0.12 eV off on average (23% of their size). That missed our marks, but beat predicting no change between like cases. HSE06's isotropic hyperfine couplings were a median of 22% from 9 measured ones. That missed our marks, but beat predicting no change between like cases."], "members": [{"member": "2.1 Å into the InP from interface 1, the (001) interface of In₀.₅Ga₀.₅As under InP (at P114, which was bonded to four In)", "HSE06": 2.76, "HISS": 2.73, "r²SCAN": 2.73}, {"member": "5.2 Å into the InP from interface 1, the (001) interface of In₀.₅Ga₀.₅As under InP (at P130, which was bonded to four In)", "note": "A cell of twice the area moves HSE06's energy of charge +2 by +0.20 eV, so the values aren't converged to better than that.", "HSE06": 2.87, "HISS": 2.8, "r²SCAN": 2.85}, {"member": "8.1 Å into the InP from interface 1, the (001) interface of In₀.₅Ga₀.₅As under InP (at P146, which was bonded to four In)", "note": "A cell of twice the area moves HSE06's energy of charge +2 by +0.19 eV, so the values aren't converged to better than that.", "HSE06": 2.88, "HISS": 2.81, "r²SCAN": 2.86}], "agreement": {"margin": 0.05, "all methods": {"on_each_member's_sign": {"agree": 3, "disagree": 0}, "on_each_pair's_order": {"agree": 2, "disagree": 0, "too_close_to_tell": 1}}, "HISS against HSE06": {"on_each_member's_sign": {"agree": 3, "disagree": 0}, "on_each_pair's_order": {"agree": 2, "disagree": 0, "too_close_to_tell": 1}, "mean_difference": -0.0567, "mean_absolute_difference_as_percent_of_the_mean_size": 2.0, "mean_absolute_difference_in_changes_between_members_as_percent_of_their_mean_size": 33.3}, "r²SCAN against HSE06": {"on_each_member's_sign": {"agree": 3, "disagree": 0}, "on_each_pair's_order": {"agree": 2, "disagree": 0, "too_close_to_tell": 1}, "mean_difference": -0.0233, "mean_absolute_difference_as_percent_of_the_mean_size": 0.8, "mean_absolute_difference_in_changes_between_members_as_percent_of_their_mean_size": 8.3}}}, {"quantity": "the formation energy of charge 0, in eV, with atoms exchanged with their elements", "methods_and_checks": ["Plane-wave PAW DFT, with waves that fade out about a cutoff of 510 eV and end at 561, the one k-point (¼, ¼, ¼) and 0.01 eV of Gaussian smearing. The meta-GGA r²SCAN and the screened hybrid HSE06 each relaxed all the atoms, at a fixed lattice. Each cell is a periodic stack of 200 to 350 atoms or so, and a charge's images are corrected for in a model of layered dielectrics. Each charge has the lowest form that a search found near that site with the charge kept at the defect. Where a level lies outside the stack's gap, one of its charges is only metastable, and may lie several eV over a form that gives its carrier to the bands. A layer's band edges are calculated apart, in the same functional on a k-mesh, and lined up by the potential at its inner atoms. They are the bulk material's, and lack a thin layer's confinement, though a monolayer's are those of the lone sheet. A crystal's have r²SCAN's shift from spin–orbit coupling, which nothing else has, and a glass's lie in the tails of its bands. Against 10 measured levels of dangling bonds at Si and SiC under SiO₂, HSE06 was 0.58 eV off on average (28% of the gap). That failed our check, as it did no better between like cases than predicting no change. On Si its +1/0 levels were on average 0.31 eV too low (28%), and its 0/−1 levels 0.13 eV too high (12%). On SiC those of a C adatom over a second-layer C, which may not be the measured centre, were 2.01 eV too high (62%). Against 46 measured levels of main-group defects in bulk crystals, placed in the middle of such stacks' channels, HSE06 gave a value for 43, and was 0.13 eV off on average (7% of the gap). That missed our marks, but beat predicting no change between like cases. Against 24 measured levels of transition metals placed likewise, HSE06 was 0.18 eV off on average (13% of the gap). That passed our check. Against 7 measured valence offsets of heterojunctions, HSE06 was 0.12 eV off on average (23% of their size). That missed our marks, but beat predicting no change between like cases. HSE06's isotropic hyperfine couplings were a median of 22% from 9 measured ones. That missed our marks, but beat predicting no change between like cases."], "members": [{"member": "2.1 Å into the InP from interface 1, the (001) interface of In₀.₅Ga₀.₅As under InP (at P114, which was bonded to four In)", "HSE06": 2.91, "HISS": 2.97, "r²SCAN": 2.72}, {"member": "5.2 Å into the InP from interface 1, the (001) interface of In₀.₅Ga₀.₅As under InP (at P130, which was bonded to four In)", "note": "A cell of twice the area moves HSE06's energy of charge +2 by +0.20 eV, so the values aren't converged to better than that.", "HSE06": 3.01, "HISS": 3.05, "r²SCAN": 2.81}, {"member": "8.1 Å into the InP from interface 1, the (001) interface of In₀.₅Ga₀.₅As under InP (at P146, which was bonded to four In)", "note": "A cell of twice the area moves HSE06's energy of charge +2 by +0.19 eV, so the values aren't converged to better than that.", "HSE06": 3.02, "HISS": 3.06, "r²SCAN": 2.82}], "agreement": {"margin": 0.05, "all methods": {"on_each_member's_sign": {"agree": 3, "disagree": 0}, "on_each_pair's_order": {"agree": 2, "disagree": 0, "too_close_to_tell": 1}}, "HISS against HSE06": {"on_each_member's_sign": {"agree": 3, "disagree": 0}, "on_each_pair's_order": {"agree": 2, "disagree": 0, "too_close_to_tell": 1}, "mean_difference": 0.0467, "mean_absolute_difference_as_percent_of_the_mean_size": 1.6, "mean_absolute_difference_in_changes_between_members_as_percent_of_their_mean_size": 18.2}, "r²SCAN against HSE06": {"on_each_member's_sign": {"agree": 3, "disagree": 0}, "on_each_pair's_order": {"agree": 2, "disagree": 0, "too_close_to_tell": 1}, "mean_difference": -0.197, "mean_absolute_difference_as_percent_of_the_mean_size": 6.6, "mean_absolute_difference_in_changes_between_members_as_percent_of_their_mean_size": 9.1}}}, {"quantity": "the formation energy of charge −1, in eV, with atoms exchanged with their elements and the Fermi level at the valence edge of In₀.₅Ga₀.₅As", "methods_and_checks": ["Plane-wave PAW DFT, with waves that fade out about a cutoff of 510 eV and end at 561, the one k-point (¼, ¼, ¼) and 0.01 eV of Gaussian smearing. The meta-GGA r²SCAN and the screened hybrid HSE06 each relaxed all the atoms, at a fixed lattice. Each cell is a periodic stack of 200 to 350 atoms or so, and a charge's images are corrected for in a model of layered dielectrics. Each charge has the lowest form that a search found near that site with the charge kept at the defect. Where a level lies outside the stack's gap, one of its charges is only metastable, and may lie several eV over a form that gives its carrier to the bands. A layer's band edges are calculated apart, in the same functional on a k-mesh, and lined up by the potential at its inner atoms. They are the bulk material's, and lack a thin layer's confinement, though a monolayer's are those of the lone sheet. A crystal's have r²SCAN's shift from spin–orbit coupling, which nothing else has, and a glass's lie in the tails of its bands. Against 10 measured levels of dangling bonds at Si and SiC under SiO₂, HSE06 was 0.58 eV off on average (28% of the gap). That failed our check, as it did no better between like cases than predicting no change. On Si its +1/0 levels were on average 0.31 eV too low (28%), and its 0/−1 levels 0.13 eV too high (12%). On SiC those of a C adatom over a second-layer C, which may not be the measured centre, were 2.01 eV too high (62%). Against 46 measured levels of main-group defects in bulk crystals, placed in the middle of such stacks' channels, HSE06 gave a value for 43, and was 0.13 eV off on average (7% of the gap). That missed our marks, but beat predicting no change between like cases. Against 24 measured levels of transition metals placed likewise, HSE06 was 0.18 eV off on average (13% of the gap). That passed our check. Against 7 measured valence offsets of heterojunctions, HSE06 was 0.12 eV off on average (23% of their size). That missed our marks, but beat predicting no change between like cases. HSE06's isotropic hyperfine couplings were a median of 22% from 9 measured ones. That missed our marks, but beat predicting no change between like cases."], "members": [{"member": "2.1 Å into the InP from interface 1, the (001) interface of In₀.₅Ga₀.₅As under InP (at P114, which was bonded to four In)", "HSE06": 3.39, "HISS": 3.56, "r²SCAN": 3.0}, {"member": "5.2 Å into the InP from interface 1, the (001) interface of In₀.₅Ga₀.₅As under InP (at P130, which was bonded to four In)", "note": "A cell of twice the area moves HSE06's energy of charge +2 by +0.20 eV, so the values aren't converged to better than that.", "HSE06": 3.48, "HISS": 3.65, "r²SCAN": 3.08}, {"member": "8.1 Å into the InP from interface 1, the (001) interface of In₀.₅Ga₀.₅As under InP (at P146, which was bonded to four In)", "note": "A cell of twice the area moves HSE06's energy of charge +2 by +0.19 eV, so the values aren't converged to better than that.", "HSE06": 3.49, "HISS": 3.66, "r²SCAN": 3.09}], "agreement": {"margin": 0.05, "all methods": {"on_each_member's_sign": {"agree": 3, "disagree": 0}, "on_each_pair's_order": {"agree": 2, "disagree": 0, "too_close_to_tell": 1}}, "HISS against HSE06": {"on_each_member's_sign": {"agree": 3, "disagree": 0}, "on_each_pair's_order": {"agree": 2, "disagree": 0, "too_close_to_tell": 1}, "mean_difference": 0.17, "mean_absolute_difference_as_percent_of_the_mean_size": 4.9, "mean_absolute_difference_in_changes_between_members_as_percent_of_their_mean_size": 0.0}, "r²SCAN against HSE06": {"on_each_member's_sign": {"agree": 3, "disagree": 0}, "on_each_pair's_order": {"agree": 2, "disagree": 0, "too_close_to_tell": 1}, "mean_difference": -0.397, "mean_absolute_difference_as_percent_of_the_mean_size": 11.5, "mean_absolute_difference_in_changes_between_members_as_percent_of_their_mean_size": 10.0}}}, {"quantity": "the formation energy of charge −2, in eV, with atoms exchanged with their elements and the Fermi level at the valence edge of In₀.₅Ga₀.₅As", "methods_and_checks": ["Plane-wave PAW DFT, with waves that fade out about a cutoff of 510 eV and end at 561, the one k-point (¼, ¼, ¼) and 0.01 eV of Gaussian smearing. The meta-GGA r²SCAN and the screened hybrid HSE06 each relaxed all the atoms, at a fixed lattice. Each cell is a periodic stack of 200 to 350 atoms or so, and a charge's images are corrected for in a model of layered dielectrics. Each charge has the lowest form that a search found near that site with the charge kept at the defect. Where a level lies outside the stack's gap, one of its charges is only metastable, and may lie several eV over a form that gives its carrier to the bands. A layer's band edges are calculated apart, in the same functional on a k-mesh, and lined up by the potential at its inner atoms. They are the bulk material's, and lack a thin layer's confinement, though a monolayer's are those of the lone sheet. A crystal's have r²SCAN's shift from spin–orbit coupling, which nothing else has, and a glass's lie in the tails of its bands. Against 10 measured levels of dangling bonds at Si and SiC under SiO₂, HSE06 was 0.58 eV off on average (28% of the gap). That failed our check, as it did no better between like cases than predicting no change. On Si its +1/0 levels were on average 0.31 eV too low (28%), and its 0/−1 levels 0.13 eV too high (12%). On SiC those of a C adatom over a second-layer C, which may not be the measured centre, were 2.01 eV too high (62%). Against 46 measured levels of main-group defects in bulk crystals, placed in the middle of such stacks' channels, HSE06 gave a value for 43, and was 0.13 eV off on average (7% of the gap). That missed our marks, but beat predicting no change between like cases. Against 24 measured levels of transition metals placed likewise, HSE06 was 0.18 eV off on average (13% of the gap). That passed our check. Against 7 measured valence offsets of heterojunctions, HSE06 was 0.12 eV off on average (23% of their size). That missed our marks, but beat predicting no change between like cases. HSE06's isotropic hyperfine couplings were a median of 22% from 9 measured ones. That missed our marks, but beat predicting no change between like cases."], "members": [{"member": "2.1 Å into the InP from interface 1, the (001) interface of In₀.₅Ga₀.₅As under InP (at P114, which was bonded to four In)", "HSE06": 4.28, "HISS": 4.6, "r²SCAN": 3.7}, {"member": "5.2 Å into the InP from interface 1, the (001) interface of In₀.₅Ga₀.₅As under InP (at P130, which was bonded to four In)", "note": "A cell of twice the area moves HSE06's energy of charge +2 by +0.20 eV, so the values aren't converged to better than that.", "HSE06": 4.36, "HISS": 4.68, "r²SCAN": 3.77}, {"member": "8.1 Å into the InP from interface 1, the (001) interface of In₀.₅Ga₀.₅As under InP (at P146, which was bonded to four In)", "note": "A cell of twice the area moves HSE06's energy of charge +2 by +0.19 eV, so the values aren't converged to better than that.", "HSE06": 4.37, "HISS": 4.69, "r²SCAN": 3.78}], "agreement": {"margin": 0.05, "all methods": {"on_each_member's_sign": {"agree": 3, "disagree": 0}, "on_each_pair's_order": {"agree": 2, "disagree": 0, "too_close_to_tell": 1}}, "HISS against HSE06": {"on_each_member's_sign": {"agree": 3, "disagree": 0}, "on_each_pair's_order": {"agree": 2, "disagree": 0, "too_close_to_tell": 1}, "mean_difference": 0.32, "mean_absolute_difference_as_percent_of_the_mean_size": 7.4, "mean_absolute_difference_in_changes_between_members_as_percent_of_their_mean_size": 0.0}, "r²SCAN against HSE06": {"on_each_member's_sign": {"agree": 3, "disagree": 0}, "on_each_pair's_order": {"agree": 2, "disagree": 0, "too_close_to_tell": 1}, "mean_difference": -0.587, "mean_absolute_difference_as_percent_of_the_mean_size": 13.5, "mean_absolute_difference_in_changes_between_members_as_percent_of_their_mean_size": 11.1}}}]}